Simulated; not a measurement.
{"formula": "Ta7B4C4", "space_group": "Immm", "property": "electric field gradients and quadrupole couplings", "method": {"name": "r²SCAN", "program": "dft", "known_error": "In our tests on 74 crystals, 83 quadrupole couplings of various elements lay typically 10% from the measured ones, and within 25% four times in five, though small ones can be far off."}, "notes": ["The gradients are for atoms at rest. Vzz is the tensor's principal value of largest size. A coupling is the size of eQVzz/h, for the isotope's tabulated quadrupole moment Q (Stone, IAEA, INDC(NDS)-0833, 2021). A site's number counts its element's sites in the structure's order.", "Spin–orbit coupling is left out, which can move the gradients at and beside Ta. In our tests it moved some heavy elements' by next to nothing, and Bi's in Bi₂Se₃ by over half."], "caution": "Some of these results are doubtful; see the notes after them.", "values": {"sites": {"Ta1": {"Vzz_1e21_V_per_m2": -7.85, "asymmetry": 0.91, "isotope": "181Ta", "quadrupole_coupling_size_MHz": 602, "highest_NQR_line_MHz": 118}, "Ta2": {"Vzz_1e21_V_per_m2": -18.0, "asymmetry": 0.17, "isotope": "181Ta", "quadrupole_coupling_size_MHz": 1376, "highest_NQR_line_MHz": 294}, "Ta3": {"Vzz_1e21_V_per_m2": -6.3, "asymmetry": 0.19, "isotope": "181Ta", "quadrupole_coupling_size_MHz": 483, "highest_NQR_line_MHz": 103}, "Ta4": {"Vzz_1e21_V_per_m2": 7.58, "asymmetry": 0.1, "isotope": "181Ta", "quadrupole_coupling_size_MHz": 581, "highest_NQR_line_MHz": 124}, "B1": {"Vzz_1e21_V_per_m2": -0.38, "asymmetry": 0.89, "Vzz_axis": "along b", "isotope": "11B", "quadrupole_coupling_size_MHz": 0.376, "highest_NQR_line_MHz": 0.212}, "B2": {"Vzz_1e21_V_per_m2": -0.44, "asymmetry": 0.95, "Vzz_axis": "along b", "isotope": "11B", "quadrupole_coupling_size_MHz": 0.433, "highest_NQR_line_MHz": 0.247}, "C1": {"Vzz_1e21_V_per_m2": -1.28, "asymmetry": 0.07}, "C2": {"Vzz_1e21_V_per_m2": -0.16, "asymmetry": 0.75}}}, "structure": {"cell": {"a": 3.138, "b": 3.208, "c": 32.085}, "sites": [["Ta", "2a", 0, 0, 0], ["Ta", "4j", 0.5, 0, 0.0816], ["Ta", "4j", 0.5, 0, 0.2141], ["Ta", "4j", 0.5, 0, 0.3537], ["B", "4i", 0, 0, 0.4716], ["B", "4j", 0.5, 0, 0.4417], ["C", "4j", 0.5, 0, 0.1476], ["C", "4j", 0.5, 0, 0.2848]], "relaxed_in": "r²SCAN", "starting_structure": "a calculated one, made by putting other elements into a structure from the Materials Project or the Crystallography Open Database and relaxing it with the learned potential PET-OMat"}, "ground_state": {"method": "r²SCAN", "program": "dft", "energy_above_hull_meV_per_atom": 0, "magnetic_order": "none"}, "notes_on_the_results": {"notes": ["By Löwdin's projections, B1's p orbital along the axis of Vzz holds 0.95 electrons, and the two across it 0.84 each on average; B2's p orbital along the axis of Vzz holds 0.94 electrons, and the two across it 0.86 each on average. These counts move charge from anions to cations, so they compare only between sites with like neighbours, and to about 0.03 electron. In our tests an imbalance of under 0.2 electron followed the gradient poorly.", "At Ta1, Ta2, Ta3, Ta4, C1 and C2, a coarser mesh of k-points may change the gradient by up to a quarter, or by 0.04 × 10²¹ V/m² where it is small.", "Where the asymmetry is near 1, Vzz's sign and axis say little."]}, "run_times": {"this_property": ["r²SCAN single point with electric field gradients, 2 runs (15 atoms): 12 s (512 k-points) and 17 s (1,323 k-points) on 16 vCPUs (AMD EPYC).", "r²SCAN single point (15 atoms, 512 k-points): 13 s on 16 vCPUs (AMD EPYC).", "Together these used 11 vCPU-minutes."]}}